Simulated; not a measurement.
{"formula": "Sc3Hf", "space_group": "Imm2", "property": "optical response and colour of a metal", "method": {"name": "r²SCAN", "program": "dft", "known_error": "In our tests on 21 metals, its reflectance near 633 nm missed the measured one by 4 percentage points in the median, but by 19 to 28 in copper, TiN and AuAl₂, and in an earlier test by 38 in VN."}, "notes": ["The spectrum is that of independent particles, without local fields or spin–orbit coupling. The free electrons' damping isn't calculated, but taken as 0.1 eV. The transitions between bands are smeared by 0.1 eV, and their lifetimes, which would smooth peaks and dips, are left out.", "A reflectance is a flat surface's at normal incidence, and the colour is that of its mirror reflection in daylight. They and ε are means over polarisations. The film is free-standing and has that mean ε, and the sunlight is AM1.5G. The sphere is far smaller than the wavelength, and a value for a range is a mean over photon energy.", "These are the figures of the magnetic order that is given, and can change much with that order. The plasma energy and colour can be far off if the moments are false.", "The lowest plasmon is taken as the first energy at which ε₁ rises through zero with an ε₂ under 2, or under 5 if that zero is sharp. The strongest peak of energy loss can lie far higher."], "caution": "The crystal's structure or ground state is in some doubt; see the notes after the results.", "values": {"unscreened_plasma_energy_of_free_electrons_eV": 2.79, "least_unscreened_plasma_energy_over_polarisations_eV": 2.37, "polarisation_of_plasmon_and_onset": "along a", "lowest_plasmon_eV": 7.94, "interband_onset_eV": null, "reflectance_percent": {"450 nm": 58, "550 nm": 54, "633 nm": 53, "650 nm": 52}, "permittivity_at_633_nm": {"ε1": 3.5, "ε2": 22}, "interband_ε2": {"0.5 eV": 48, "0.75 eV": 27, "1 eV": 23, "1.25 eV": 20, "1.5 eV": 20, "2 eV": 22, "3 eV": 12, "5 eV": 5.2}, "colour_CIELAB": {"L*": 79, "a*": 0, "b*": -3, "C*": 3}, "sunlight_absorbed_by_an_opaque_piece_percent": 46, "daylight_through_a_10_nm_film_percent": 21, "width_of_hyperbolic_range_eV": 0.0, "absorption_of_a_small_sphere_in_water_um2_per_um3": {"400 to 700 nm": 15, "700 to 1350 nm": 5.7}, "mean_interband_ε2_from_800_to_2500_nm": 25}, "structure": {"cell": {"a": 3.26, "b": 10.323, "c": 5.694}, "sites": [["Sc", "2a", 0, 0, 0], ["Sc", "4d", 0, 0.2454, 0.3288], ["Hf", "2b", 0, 0.5, 0.9959]], "relaxed_in": "r²SCAN", "starting_structure": "a calculated one from the Alexandria database"}, "ground_state": {"method": "r²SCAN", "program": "dft", "energy_above_hull_meV_per_atom": 38, "magnetic_order": "ferromagnetic"}, "notes_on_the_results": {"notes": ["The free electrons' plasma energy is 2.79 eV (3.0 along a, 2.9 along b and 2.4 along c). The plasmon is given for light polarised along a, where the crystal conducts best. That polarisation's ε₁ first rises through zero at 0.81 eV, but with an ε₂ of 22 that is too damped to count as a plasmon. The lowest zero that is sharp, or has little loss, is the plasmon at 7.94 eV. By axis, the lowest plasmons are: 7.94 eV (a zero at 0.81 eV is too damped) along a, none under 8 eV (a zero at 1.36 eV is too damped) along b and none under 8 eV (a zero at 0.77 eV is too damped) along c.", "Up to 8 eV, the mean ε₂ of the transitions between bands has a local peak of 5.1 at 7.2 eV. For light polarised along a, the ε₂ of the transitions between bands is already over 1 at 0.3 eV, the lowest energy that is looked at, so no onset is given. A clear window, in which it stays under 1 just above the plasmon, is looked for only where the plasmon lies under 5 eV.", "The absorption of a small sphere of it in water has no strong, clear peak between 0.5 and 5 eV, but rises to 102 μm² per μm³ by 5 eV. The sphere's plasmon needs ε₁ near −3.5 and a small ε₂.", "From 0.78 eV to 1.36 eV, ε₁ is negative for one polarisation and positive for another, and that is the widest of several such stretches. But to count as hyperbolic it has to be larger in size than ε₂ in both, and no such range is 0.05 eV wide. Within that stretch it comes nearest at 1.04 eV, where ε is 7.6 + 21i along a, −8.6 + 28i along b and 8.0 + 21i along c.", "The remaining notes are on the crystal's structure and ground state.", "DFT often gives a metal weak moments that the real one lacks, so this one's may not be real."]}, "run_times": {"this_property": ["r²SCAN single point with independent-particle optics (4 atoms, 2,304 k-points, 1,152-point k-mesh for the optics, 81 bands, k·p interpolation between the k-points, spin-polarised): 74 s on 16 vCPUs (AMD EPYC)."]}}